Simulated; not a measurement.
{"material": "amorphous Si₀.₇Sc₀.₃O₁.₈₅ on GaN", "family": "amorphous insulators on GaN and silicon carbide", "design": {"channel": "GaN", "host": "Si", "guest": "Sc", "share": 0.3, "nitrogen": 0}, "what": "one periodic stack of amorphous Si₀.₇Sc₀.₃O₁.₈₅ and GaN(0001), with two interfaces", "formula": "Ga120Sc12H18N120O83Si28", "method": "Quenched from the melt with the learned potential PET-MAD, and partly relaxed in r²SCAN with the channel's inner planes held. The barriers use this stack's line-up, HSE06 edges for the channel, and dielectric-dependent PBE0 edges for the vibrating glass. The channel is two mirrored halves, whose backs are capped with hydrogen and face each other across a gap.", "check_against_measurements": {"summary": "Barriers for holes were compared with 18 photoemission values from three groups, mostly of simple oxides on GaN. A change of insulator within one group's values was 0.63 eV off, against 1.03 eV for predicting no change, but among the metal oxides alone it was hardly better than predicting no change. Barriers for electrons failed the same check (1.6 eV off, no better than no change), and oxynitrides, the interface's own dipole and the other properties are unchecked.", "properties": {"barrier for holes": {"bar": "missed, with an error in a change of 0.63 eV, where 0.5 was allowed and predicting no change gives 1.03", "least_change_taken_as_resolved": "0.65 eV"}}, "failed": {"barrier for electrons": "an error in a change of 1.63 eV, against a bar of 0.50 and 1.60 for predicting no change"}}, "known_limit": "Against 12 measured cases on GaN and SiC, ten of this method's conduction edges were within about 0.8 eV, as often high as low. MgO's was about 3 eV too low, and that of an oxide of Al and Ti 1.5 eV too high. So a change in the barrier for electrons between insulators was no better than predicting none.", "caveats": ["By our own rule, a cell is partly crystallised if its cations' strongest Bragg peak is over half a perfect crystal's. Glassy ones have 0.15 to 0.4 of it, and some lie between.", "The hybrid's gaps of these glasses can miss those of real films by about 2 eV either way. Silica's is 9.9 eV against a measured 8.9 (Afanas'ev and Stesmans, 2000), and MgO's barriers on GaN are 2.3 eV for holes and 0.1 for electrons, against a measured 1.2 and 2.8 (Supardan and colleagues, 2019)."], "against_photoemission": "This very pair wasn't compared. In the check's SiO₂ on GaN, the barrier for holes is within 0.1 eV of the median of 2 series of measurements (whose values span 1.2 eV). This design may miss by another amount.", "quench_ps": 13.8, "partly_crystallised": false, "strongest_bragg_peak_of_the_cations": 0.255, "barriers_ev": {"electrons": 3.07, "holes": 2.031}, "r2scan_gap_at_one_k_point_ev": 2.048, "largest_force_left_ev_angstrom": 0.037, "structure_from_learned_potential": {"lattice_angstrom": [[9.567, 5.524, 0.0], [-9.567, 5.524, 0.0], [0.0, 0.0, 46.806]], "sites_fractional": [["Ga", 0.994, 0.4884, 0.5977], ["Ga", 0.1608, 0.8121, 0.6004], ["Ga", 0.0136, 0.0007, 0.5997], ["Ga", 0.1666, 0.3311, 0.5965], ["Ga", 0.3292, 0.6729, 0.5977], ["Ga", 0.3378, 0.1677, 0.5997], ["Ga", 0.4967, 0.4939, 0.6019], ["Ga", 0.6631, 0.8248, 0.6012], ["Ga", 0.4999, 0.9977, 0.601], ["Ga", 0.6662, 0.3324, 0.5991], ["Ga", 0.8484, 0.6652, 0.5988], ["Ga", 0.8313, 0.1519, 0.5984], ["N", 0.1565, 0.651, 0.5831], ["N", 0.3291, 0.9925, 0.5882], ["N", 0.1731, 0.1671, 0.5848], ["N", 0.3347, 0.5048, 0.5867], ["N", 0.5021, 0.8329, 0.5853], ["N", 0.4988, 0.332, 0.5853], ["N", 0.6714, 0.6605, 0.5892], ["N", 0.8373, 0.9864, 0.5856], ["N", 0.6672, 0.1643, 0.5863], ["N", 0.8331, 0.4946, 0.5846], ["N", 0.007, 0.8352, 0.5849], ["N", 0.9925, 0.3235, 0.5846], ["Ga", 0.1652, 0.6651, 0.5426], ["Ga", 0.3327, 0.9988, 0.5451], ["Ga", 0.1674, 0.1659, 0.5435], ["Ga", 0.3342, 0.5013, 0.5443], ["Ga", 0.501, 0.8342, 0.5439], ["Ga", 0.4996, 0.3332, 0.544], ["Ga", 0.6674, 0.666, 0.5452], ["Ga", 0.8341, 0.9975, 0.5441], ["Ga", 0.6667, 0.1665, 0.5444], ["Ga", 0.8333, 0.4992, 0.5434], ["Ga", 0.0011, 0.8342, 0.5437], ["Ga", 0.9983, 0.3323, 0.5433], ["N", 0.0, 0.5, 0.5303], ["N", 0.1667, 0.8333, 0.5303], ["N", 0.0, 0.0, 0.5303], ["N", 0.1667, 0.3333, 0.5303], ["N", 0.3333, 0.6667, 0.5303], ["N", 0.3333, 0.1667, 0.5303], ["N", 0.5, 0.5, 0.5303], ["N", 0.6667, 0.8333, 0.5303], ["N", 0.5, 0.0, 0.5303], ["N", 0.6667, 0.3333, 0.5303], ["N", 0.8333, 0.6667, 0.5303], ["N", 0.8333, 0.1667, 0.5303], ["Ga", 0.0, 0.5, 0.4885], ["Ga", 0.1667, 0.8333, 0.4885], ["Ga", 0.0, 0.0, 0.4885], ["Ga", 0.1667, 0.3333, 0.4885], ["Ga", 0.3333, 0.6667, 0.4885], ["Ga", 0.3333, 0.1667, 0.4885], ["Ga", 0.5, 0.5, 0.4885], ["Ga", 0.6667, 0.8333, 0.4885], ["Ga", 0.5, 0.0, 0.4885], ["Ga", 0.6667, 0.3333, 0.4885], ["Ga", 0.8333, 0.6667, 0.4885], ["Ga", 0.8333, 0.1667, 0.4885], ["N", 0.1667, 0.6667, 0.4748], ["N", 0.3333, 1.0, 0.4748], ["N", 0.1667, 0.1667, 0.4748], ["N", 0.3333, 0.5, 0.4748], ["N", 0.5, 0.8333, 0.4748], ["N", 0.5, 0.3333, 0.4748], ["N", 0.6667, 0.6667, 0.4748], ["N", 0.8333, 1.0, 0.4748], ["N", 0.6667, 0.1667, 0.4748], ["N", 0.8333, 0.5, 0.4748], ["N", 0.0, 0.8333, 0.4748], ["N", 1.0, 0.3333, 0.4748], ["Ga", 0.1667, 0.6667, 0.433], ["Ga", 0.3333, 1.0, 0.433], ["Ga", 0.1667, 0.1667, 0.433], ["Ga", 0.3333, 0.5, 0.433], ["Ga", 0.5, 0.8333, 0.433], ["Ga", 0.5, 0.3333, 0.433], ["Ga", 0.6667, 0.6667, 0.433], ["Ga", 0.8333, 1.0, 0.433], ["Ga", 0.6667, 0.1667, 0.433], ["Ga", 0.8333, 0.5, 0.433], ["Ga", 0.0, 0.8333, 0.433], ["Ga", 1.0, 0.3333, 0.433], ["N", 0.0, 0.5, 0.4193], ["N", 0.1667, 0.8333, 0.4193], ["N", 0.0, 0.0, 0.4193], ["N", 0.1667, 0.3333, 0.4193], ["N", 0.3333, 0.6667, 0.4193], ["N", 0.3333, 0.1667, 0.4193], ["N", 0.5, 0.5, 0.4193], ["N", 0.6667, 0.8333, 0.4193], ["N", 0.5, 0.0, 0.4193], ["N", 0.6667, 0.3333, 0.4193], ["N", 0.8333, 0.6667, 0.4193], ["N", 0.8333, 0.1667, 0.4193], ["Ga", 0.0, 0.5, 0.3775], ["Ga", 0.1667, 0.8333, 0.3775], ["Ga", 0.0, 0.0, 0.3775], ["Ga", 0.1667, 0.3333, 0.3775], ["Ga", 0.3333, 0.6667, 0.3775], ["Ga", 0.3333, 0.1667, 0.3775], ["Ga", 0.5, 0.5, 0.3775], ["Ga", 0.6667, 0.8333, 0.3775], ["Ga", 0.5, 0.0, 0.3775], ["Ga", 0.6667, 0.3333, 0.3775], ["Ga", 0.8333, 0.6667, 0.3775], ["Ga", 0.8333, 0.1667, 0.3775], ["N", 0.1667, 0.6667, 0.3638], ["N", 0.3333, 1.0, 0.3638], ["N", 0.1667, 0.1667, 0.3638], ["N", 0.3333, 0.5, 0.3638], ["N", 0.5, 0.8333, 0.3638], ["N", 0.5, 0.3333, 0.3638], ["N", 0.6667, 0.6667, 0.3638], ["N", 0.8333, 1.0, 0.3638], ["N", 0.6667, 0.1667, 0.3638], ["N", 0.8333, 0.5, 0.3638], ["N", 0.0, 0.8333, 0.3638], ["N", 1.0, 0.3333, 0.3638], ["H", 0.3333, 1.0, 0.342], ["H", 0.1667, 0.1667, 0.342], ["H", 0.3333, 0.5, 0.342], ["H", 0.5, 0.8333, 0.342], ["H", 0.6667, 0.6667, 0.342], ["H", 0.6667, 0.1667, 0.342], ["H", 0.8333, 0.5, 0.342], ["H", 0.0, 0.8333, 0.342], ["H", 1.0, 0.3333, 0.342], ["Ga", 0.0006, 0.5036, 0.0027], ["Ga", 0.1656, 0.8323, 0.0009], ["Ga", 0.0011, 0.9999, 0.003], ["Ga", 0.1697, 0.3385, 0.9977], ["Ga", 0.3314, 0.6682, 0.0003], ["Ga", 0.3235, 0.1575, 0.9966], ["Ga", 0.4967, 0.4972, 0.0053], ["Ga", 0.6622, 0.8314, 0.9985], ["Ga", 0.4967, 0.9967, 0.9987], ["Ga", 0.6701, 0.331, 0.9989], ["Ga", 0.8328, 0.6645, 0.9992], ["Ga", 0.8328, 0.169, 0.0018], ["N", 0.1685, 0.6707, 0.0155], ["N", 0.3314, 0.9992, 0.0134], ["N", 0.1675, 0.1714, 0.0133], ["N", 0.334, 0.5014, 0.0147], ["N", 0.4999, 0.8328, 0.0136], ["N", 0.4961, 0.3271, 0.0105], ["N", 0.6656, 0.6651, 0.0127], ["N", 0.8312, 0.9988, 0.0135], ["N", 0.6626, 0.1627, 0.014], ["N", 0.8285, 0.498, 0.0148], ["N", 0.9978, 0.8309, 0.0147], ["N", 0.0025, 0.3355, 0.0136], ["Ga", 0.1675, 0.668, 0.0562], ["Ga", 0.3332, 0.9998, 0.0549], ["Ga", 0.1679, 0.1685, 0.055], ["Ga", 0.332, 0.5002, 0.0561], ["Ga", 0.5001, 0.8336, 0.055], ["Ga", 0.4994, 0.3305, 0.0549], ["Ga", 0.6682, 0.6681, 0.0555], ["Ga", 0.8327, 0.9997, 0.0554], ["Ga", 0.6655, 0.1656, 0.0554], ["Ga", 0.8324, 0.4997, 0.0557], ["Ga", 0.0001, 0.8324, 0.0559], ["Ga", 0.0011, 0.3337, 0.0554], ["N", 0.0, 0.5, 0.0692], ["N", 0.1667, 0.8333, 0.0692], ["N", 0.0, 0.0, 0.0692], ["N", 0.1667, 0.3333, 0.0692], ["N", 0.3333, 0.6667, 0.0692], ["N", 0.3333, 0.1667, 0.0692], ["N", 0.5, 0.5, 0.0692], ["N", 0.6667, 0.8333, 0.0692], ["N", 0.5, 0.0, 0.0692], ["N", 0.6667, 0.3333, 0.0692], ["N", 0.8333, 0.6667, 0.0692], ["N", 0.8333, 0.1667, 0.0692], ["Ga", 0.0, 0.5, 0.111], ["Ga", 0.1667, 0.8333, 0.111], ["Ga", 0.0, 0.0, 0.111], ["Ga", 0.1667, 0.3333, 0.111], ["Ga", 0.3333, 0.6667, 0.111], ["Ga", 0.3333, 0.1667, 0.111], ["Ga", 0.5, 0.5, 0.111], ["Ga", 0.6667, 0.8333, 0.111], ["Ga", 0.5, 0.0, 0.111], ["Ga", 0.6667, 0.3333, 0.111], ["Ga", 0.8333, 0.6667, 0.111], ["Ga", 0.8333, 0.1667, 0.111], ["N", 0.1667, 0.6667, 0.1247], ["N", 0.3333, 1.0, 0.1247], ["N", 0.1667, 0.1667, 0.1247], ["N", 0.3333, 0.5, 0.1247], ["N", 0.5, 0.8333, 0.1247], ["N", 0.5, 0.3333, 0.1247], ["N", 0.6667, 0.6667, 0.1247], ["N", 0.8333, 1.0, 0.1247], ["N", 0.6667, 0.1667, 0.1247], ["N", 0.8333, 0.5, 0.1247], ["N", 0.0, 0.8333, 0.1247], ["N", 1.0, 0.3333, 0.1247], ["Ga", 0.1667, 0.6667, 0.1665], ["Ga", 0.3333, 1.0, 0.1665], ["Ga", 0.1667, 0.1667, 0.1665], ["Ga", 0.3333, 0.5, 0.1665], ["Ga", 0.5, 0.8333, 0.1665], ["Ga", 0.5, 0.3333, 0.1665], ["Ga", 0.6667, 0.6667, 0.1665], ["Ga", 0.8333, 1.0, 0.1665], ["Ga", 0.6667, 0.1667, 0.1665], ["Ga", 0.8333, 0.5, 0.1665], ["Ga", 0.0, 0.8333, 0.1665], ["Ga", 1.0, 0.3333, 0.1665], ["N", 0.0, 0.5, 0.1801], ["N", 0.1667, 0.8333, 0.1801], ["N", 0.0, 0.0, 0.1801], ["N", 0.1667, 0.3333, 0.1801], ["N", 0.3333, 0.6667, 0.1801], ["N", 0.3333, 0.1667, 0.1801], ["N", 0.5, 0.5, 0.1801], ["N", 0.6667, 0.8333, 0.1801], ["N", 0.5, 0.0, 0.1801], ["N", 0.6667, 0.3333, 0.1801], ["N", 0.8333, 0.6667, 0.1801], ["N", 0.8333, 0.1667, 0.1801], ["Ga", 0.0, 0.5, 0.222], ["Ga", 0.1667, 0.8333, 0.222], ["Ga", 0.0, 0.0, 0.222], ["Ga", 0.1667, 0.3333, 0.222], ["Ga", 0.3333, 0.6667, 0.222], ["Ga", 0.3333, 0.1667, 0.222], ["Ga", 0.5, 0.5, 0.222], ["Ga", 0.6667, 0.8333, 0.222], ["Ga", 0.5, 0.0, 0.222], ["Ga", 0.6667, 0.3333, 0.222], ["Ga", 0.8333, 0.6667, 0.222], ["Ga", 0.8333, 0.1667, 0.222], ["N", 0.1667, 0.6667, 0.2356], ["N", 0.3333, 1.0, 0.2356], ["N", 0.1667, 0.1667, 0.2356], ["N", 0.3333, 0.5, 0.2356], ["N", 0.5, 0.8333, 0.2356], ["N", 0.5, 0.3333, 0.2356], ["N", 0.6667, 0.6667, 0.2356], ["N", 0.8333, 1.0, 0.2356], ["N", 0.6667, 0.1667, 0.2356], ["N", 0.8333, 0.5, 0.2356], ["N", 0.0, 0.8333, 0.2356], ["N", 1.0, 0.3333, 0.2356], ["H", 0.3333, 1.0, 0.2574], ["H", 0.1667, 0.1667, 0.2574], ["H", 0.3333, 0.5, 0.2574], ["H", 0.5, 0.8333, 0.2574], ["H", 0.6667, 0.6667, 0.2574], ["H", 0.6667, 0.1667, 0.2574], ["H", 0.8333, 0.5, 0.2574], ["H", 0.0, 0.8333, 0.2574], ["H", 1.0, 0.3333, 0.2574], ["O", 0.5414, 0.1715, 0.87], ["O", 0.9089, 0.6835, 0.7635], ["Sc", 0.9283, 0.8665, 0.8815], ["Sc", 0.4477, 0.6047, 0.6702], ["O", 0.8516, 0.6631, 0.9602], ["O", 0.9878, 0.6871, 0.6285], ["O", 0.223, 0.6929, 0.8486], ["O", 0.9216, 0.2234, 0.8528], ["Si", 0.5621, 0.4507, 0.8037], ["Sc", 0.145, 0.3564, 0.8074], ["O", 0.3944, 0.5567, 0.7173], ["O", 0.4398, 0.6504, 0.8562], ["O", 0.0279, 0.7772, 0.8622], ["O", 0.7162, 0.4315, 0.7397], ["O", 0.7703, 0.3521, 0.8429], ["Si", 0.356, 0.6917, 0.8341], ["O", 0.8887, 0.353, 0.9214], ["O", 0.8006, 0.0704, 0.6347], ["Si", 0.5552, 0.5994, 0.8578], ["O", 0.0841, 0.9536, 0.9135], ["Si", 0.4982, 0.9847, 0.9271], ["O", 0.2649, 0.3141, 0.832], ["Si", 0.0387, 0.4528, 0.7479], ["O", 0.4318, 0.5634, 0.9287], ["O", 0.502, 0.855, 0.913], ["O", 0.5359, 0.0126, 0.6399], ["Si", 0.9825, 0.6024, 0.6575], ["O", 0.4547, 0.4163, 0.7781], ["O", 0.6812, 0.6983, 0.8781], ["O", 0.0758, 0.0149, 0.6392], ["O", 0.7281, 0.9906, 0.8307], ["O", 0.7751, 0.1166, 0.7376], ["O", 0.7122, 0.4732, 0.7938], ["Si", 0.7841, 0.6856, 0.686], ["O", 0.657, 0.2714, 0.6938], ["Si", 0.6008, 0.9847, 0.8133], ["O", 0.2368, 0.501, 0.6673], ["Si", 0.2759, 0.7941, 0.6625], ["Si", 0.0199, 0.4929, 0.9086], ["O", 0.3827, 0.0127, 0.9102], ["Si", 0.7644, 0.248, 0.9418], ["O", 0.209, 0.375, 0.9601], ["Si", 0.5976, 0.2876, 0.7244], ["O", 0.8926, 0.9176, 0.7631], ["O", 0.6737, 0.3827, 0.6361], ["O", 0.582, 0.1205, 0.8174], ["Sc", 0.8116, 0.2231, 0.6999], ["O", 0.107, 0.2902, 0.6327], ["Sc", 0.3677, 0.3832, 0.7392], ["O", 0.5988, 0.8073, 0.6406], ["O", 0.0849, 0.3488, 0.7636], ["O", 0.0799, 0.9093, 0.7299], ["Sc", 0.9434, 0.1116, 0.7582], ["O", 0.26, 0.9334, 0.6611], ["O", 0.3065, 0.6516, 0.9627], ["Sc", 0.5951, 0.7479, 0.9174], ["Sc", 0.548, 0.3706, 0.6639], ["Sc", 0.8463, 0.0017, 0.9438], ["O", 0.0038, 0.63, 0.9165], ["Si", 0.8975, 0.0846, 0.8347], ["O", 0.4935, 0.8886, 0.7356], ["Si", 0.0875, 0.3825, 0.6566], ["O", 0.0063, 0.9921, 0.9633], ["O", 0.639, 0.9953, 0.7801], ["O", 0.139, 0.7917, 0.8105], ["O", 0.8435, 0.8271, 0.6677], ["O", 0.6965, 0.3186, 0.9611], ["Sc", 0.9153, 0.0321, 0.6699], ["Si", 0.1327, 0.9789, 0.9457], ["Si", 0.6472, 0.9704, 0.6511], ["O", 0.0234, 0.4384, 0.8204], ["O", 0.4672, 0.9758, 0.9609], ["Si", 0.221, 0.0552, 0.6567], ["O", 0.1742, 0.6122, 0.7506], ["Si", 0.2812, 0.5234, 0.9419], ["O", 0.4689, 0.3117, 0.7159], ["O", 0.285, 0.5829, 0.807], ["O", 0.9734, 0.1509, 0.8034], ["Si", 0.3701, 0.3037, 0.8533], ["O", 0.3547, 0.1834, 0.6405], ["O", 0.459, 0.4746, 0.6404], ["O", 0.2833, 0.7598, 0.6288], ["O", 0.5878, 0.5778, 0.8244], ["O", 0.9751, 0.2566, 0.6764], ["O", 0.7136, 0.0103, 0.6829], ["O", 0.9707, 0.06, 0.7122], ["O", 0.6183, 0.5745, 0.682], ["Si", 0.6107, 0.0338, 0.7485], ["O", 0.6792, 0.8381, 0.9597], ["Si", 0.1635, 0.8058, 0.8452], ["O", 0.6541, 0.1219, 0.922], ["Si", 0.6081, 0.2392, 0.84], ["O", 0.8107, 0.73, 0.7193], ["O", 0.807, 0.9133, 0.9089], ["Si", 0.8134, 0.5159, 0.7662], ["O", 0.5074, 0.311, 0.8285], ["O", 0.2021, 0.1046, 0.6883], ["O", 0.3019, 0.9511, 0.8547], ["O", 0.9557, 0.0006, 0.8514], ["O", 0.8566, 0.5888, 0.6771], ["Sc", 0.3481, 0.7067, 0.7237], ["Si", 0.9901, 0.6614, 0.9496], ["O", 0.3122, 0.1713, 0.8739], ["Si", 0.3771, 0.0679, 0.8788], ["O", 0.013, 0.547, 0.9657], ["Si", 0.9224, 0.8137, 0.7444], ["O", 0.995, 0.4653, 0.6428], ["O", 0.2747, 0.1026, 0.9594], ["O", 0.3875, 0.7765, 0.6818], ["O", 0.9333, 0.4719, 0.7716], ["O", 0.563, 0.1536, 0.745], ["O", 0.168, 0.5085, 0.9171], ["O", 0.9593, 0.4005, 0.7187], ["O", 0.8329, 0.1711, 0.9619], ["O", 0.9971, 0.473, 0.8746], ["Sc", 0.1242, 0.6247, 0.7964], ["O", 0.1904, 0.1885, 0.7421], ["Si", 0.1188, 0.0651, 0.7186], ["Si", 0.9252, 0.3705, 0.8484], ["O", 0.471, 0.4413, 0.871], ["O", 0.122, 0.8263, 0.9595], ["O", 0.1235, 0.6812, 0.6762], ["O", 0.4593, 0.8439, 0.8205]]}, "structure_after_r2scan": {"lattice_angstrom": [[9.567, 5.524, 0.0], [-9.567, 5.524, 0.0], [0.0, 0.0, 46.806]], "sites_fractional": [["Ga", 0.9968, 0.4928, 0.5984], ["Ga", 0.1631, 0.8172, 0.6006], ["Ga", 0.0138, 0.0036, 0.5992], ["Ga", 0.1695, 0.3356, 0.5963], ["Ga", 0.3316, 0.6777, 0.5979], ["Ga", 0.3381, 0.1719, 0.6005], ["Ga", 0.4985, 0.4987, 0.6019], ["Ga", 0.6659, 0.8283, 0.6009], ["Ga", 0.5028, 0.0012, 0.6015], ["Ga", 0.668, 0.3366, 0.5997], ["Ga", 0.8506, 0.6682, 0.599], ["Ga", 0.8341, 0.1569, 0.5984], ["N", 0.1592, 0.6556, 0.5835], ["N", 0.3321, 0.9976, 0.5886], ["N", 0.1742, 0.1709, 0.5847], ["N", 0.3371, 0.5094, 0.5864], ["N", 0.5043, 0.8364, 0.5855], ["N", 0.4998, 0.3352, 0.5857], ["N", 0.6738, 0.6641, 0.5889], ["N", 0.838, 0.9902, 0.5855], ["N", 0.6695, 0.1683, 0.5864], ["N", 0.836, 0.4981, 0.5848], ["N", 0.0083, 0.8378, 0.5847], ["N", 0.9952, 0.3279, 0.5849], ["Ga", 0.1653, 0.6654, 0.5429], ["Ga", 0.3332, 0.9998, 0.5454], ["Ga", 0.1678, 0.1665, 0.5436], ["Ga", 0.3347, 0.5021, 0.5443], ["Ga", 0.5011, 0.8346, 0.544], ["Ga", 0.4996, 0.3335, 0.5444], ["Ga", 0.6678, 0.6664, 0.5453], ["Ga", 0.834, 0.998, 0.5441], ["Ga", 0.6668, 0.1671, 0.5446], ["Ga", 0.8336, 0.4995, 0.5436], ["Ga", 0.0012, 0.8344, 0.5437], ["Ga", 0.9985, 0.3328, 0.5435], ["N", 0.0, 0.5, 0.5303], ["N", 0.1667, 0.8333, 0.5303], ["N", 0.0, 0.0, 0.5303], ["N", 0.1667, 0.3333, 0.5303], ["N", 0.3333, 0.6667, 0.5303], ["N", 0.3333, 0.1667, 0.5303], ["N", 0.5, 0.5, 0.5303], ["N", 0.6667, 0.8333, 0.5303], ["N", 0.5, 0.0, 0.5303], ["N", 0.6667, 0.3333, 0.5303], ["N", 0.8333, 0.6667, 0.5303], ["N", 0.8333, 0.1667, 0.5303], ["Ga", 0.0, 0.5, 0.4885], ["Ga", 0.1667, 0.8333, 0.4885], ["Ga", 0.0, 0.0, 0.4885], ["Ga", 0.1667, 0.3333, 0.4885], ["Ga", 0.3333, 0.6667, 0.4885], ["Ga", 0.3333, 0.1667, 0.4885], ["Ga", 0.5, 0.5, 0.4885], ["Ga", 0.6667, 0.8333, 0.4885], ["Ga", 0.5, 0.0, 0.4885], ["Ga", 0.6667, 0.3333, 0.4885], ["Ga", 0.8333, 0.6667, 0.4885], ["Ga", 0.8333, 0.1667, 0.4885], ["N", 0.1667, 0.6667, 0.4748], ["N", 0.3333, 1.0, 0.4748], ["N", 0.1667, 0.1667, 0.4748], ["N", 0.3333, 0.5, 0.4748], ["N", 0.5, 0.8333, 0.4748], ["N", 0.5, 0.3333, 0.4748], ["N", 0.6667, 0.6667, 0.4748], ["N", 0.8333, 1.0, 0.4748], ["N", 0.6667, 0.1667, 0.4748], ["N", 0.8333, 0.5, 0.4748], ["N", 0.0, 0.8333, 0.4748], ["N", 1.0, 0.3333, 0.4748], ["Ga", 0.1667, 0.6667, 0.433], ["Ga", 0.3333, 1.0, 0.433], ["Ga", 0.1667, 0.1667, 0.433], ["Ga", 0.3333, 0.5, 0.433], ["Ga", 0.5, 0.8333, 0.433], ["Ga", 0.5, 0.3333, 0.433], ["Ga", 0.6667, 0.6667, 0.433], ["Ga", 0.8333, 1.0, 0.433], ["Ga", 0.6667, 0.1667, 0.433], ["Ga", 0.8333, 0.5, 0.433], ["Ga", 0.0, 0.8333, 0.433], ["Ga", 1.0, 0.3333, 0.433], ["N", 0.0, 0.5, 0.4193], ["N", 0.1667, 0.8333, 0.4193], ["N", 0.0, 0.0, 0.4193], ["N", 0.1667, 0.3333, 0.4193], ["N", 0.3333, 0.6667, 0.4193], ["N", 0.3333, 0.1667, 0.4193], ["N", 0.5, 0.5, 0.4193], ["N", 0.6667, 0.8333, 0.4193], ["N", 0.5, 0.0, 0.4193], ["N", 0.6667, 0.3333, 0.4193], ["N", 0.8333, 0.6667, 0.4193], ["N", 0.8333, 0.1667, 0.4193], ["Ga", 0.0, 0.5, 0.3775], ["Ga", 0.1667, 0.8333, 0.3775], ["Ga", 0.0, 0.0, 0.3775], ["Ga", 0.1667, 0.3333, 0.3775], ["Ga", 0.3333, 0.6667, 0.3775], ["Ga", 0.3333, 0.1667, 0.3775], ["Ga", 0.5, 0.5, 0.3775], ["Ga", 0.6667, 0.8333, 0.3775], ["Ga", 0.5, 0.0, 0.3775], ["Ga", 0.6667, 0.3333, 0.3775], ["Ga", 0.8333, 0.6667, 0.3775], ["Ga", 0.8333, 0.1667, 0.3775], ["N", 0.1667, 0.6667, 0.3638], ["N", 0.3333, 1.0, 0.3638], ["N", 0.1667, 0.1667, 0.3638], ["N", 0.3333, 0.5, 0.3638], ["N", 0.5, 0.8333, 0.3638], ["N", 0.5, 0.3333, 0.3638], ["N", 0.6667, 0.6667, 0.3638], ["N", 0.8333, 1.0, 0.3638], ["N", 0.6667, 0.1667, 0.3638], ["N", 0.8333, 0.5, 0.3638], ["N", 0.0, 0.8333, 0.3638], ["N", 1.0, 0.3333, 0.3638], ["H", 0.3333, 1.0, 0.342], ["H", 0.1667, 0.1667, 0.342], ["H", 0.3333, 0.5, 0.342], ["H", 0.5, 0.8333, 0.342], ["H", 0.6667, 0.6667, 0.342], ["H", 0.6667, 0.1667, 0.342], ["H", 0.8333, 0.5, 0.342], ["H", 0.0, 0.8333, 0.342], ["H", 1.0, 0.3333, 0.342], ["Ga", 0.0006, 0.5058, 0.0024], ["Ga", 0.1655, 0.8338, 0.0008], ["Ga", 0.001, 0.0018, 0.003], ["Ga", 0.1702, 0.341, 0.9975], ["Ga", 0.3315, 0.6698, 0.0002], ["Ga", 0.3235, 0.1591, 0.9968], ["Ga", 0.4973, 0.4991, 0.0052], ["Ga", 0.6622, 0.8335, 0.9982], ["Ga", 0.4962, 0.9985, 0.9984], ["Ga", 0.6703, 0.3328, 0.999], ["Ga", 0.8328, 0.6664, 0.9993], ["Ga", 0.8324, 0.171, 0.0015], ["N", 0.1686, 0.6724, 0.0154], ["N", 0.331, 0.0005, 0.0134], ["N", 0.1676, 0.1736, 0.0133], ["N", 0.3343, 0.5031, 0.0146], ["N", 0.5, 0.8349, 0.0134], ["N", 0.4963, 0.3287, 0.0106], ["N", 0.666, 0.6674, 0.0127], ["N", 0.8313, 0.0011, 0.0133], ["N", 0.6626, 0.1642, 0.0139], ["N", 0.8287, 0.5, 0.0148], ["N", 0.9982, 0.8328, 0.0147], ["N", 0.0024, 0.3374, 0.0133], ["Ga", 0.1674, 0.6682, 0.0561], ["Ga", 0.3332, 0.9999, 0.0549], ["Ga", 0.1679, 0.1688, 0.0549], ["Ga", 0.3319, 0.5003, 0.056], ["Ga", 0.5001, 0.834, 0.0548], ["Ga", 0.4993, 0.3306, 0.0548], ["Ga", 0.6682, 0.6684, 0.0554], ["Ga", 0.8326, 0.0, 0.0553], ["Ga", 0.6654, 0.1656, 0.0552], ["Ga", 0.8325, 0.5, 0.0556], ["Ga", 0.0001, 0.8327, 0.0558], ["Ga", 0.001, 0.3339, 0.0551], ["N", 0.0, 0.5, 0.0692], ["N", 0.1667, 0.8333, 0.0692], ["N", 0.0, 0.0, 0.0692], ["N", 0.1667, 0.3333, 0.0692], ["N", 0.3333, 0.6667, 0.0692], ["N", 0.3333, 0.1667, 0.0692], ["N", 0.5, 0.5, 0.0692], ["N", 0.6667, 0.8333, 0.0692], ["N", 0.5, 0.0, 0.0692], ["N", 0.6667, 0.3333, 0.0692], ["N", 0.8333, 0.6667, 0.0692], ["N", 0.8333, 0.1667, 0.0692], ["Ga", 0.0, 0.5, 0.111], ["Ga", 0.1667, 0.8333, 0.111], ["Ga", 0.0, 0.0, 0.111], ["Ga", 0.1667, 0.3333, 0.111], ["Ga", 0.3333, 0.6667, 0.111], ["Ga", 0.3333, 0.1667, 0.111], ["Ga", 0.5, 0.5, 0.111], ["Ga", 0.6667, 0.8333, 0.111], ["Ga", 0.5, 0.0, 0.111], ["Ga", 0.6667, 0.3333, 0.111], ["Ga", 0.8333, 0.6667, 0.111], ["Ga", 0.8333, 0.1667, 0.111], ["N", 0.1667, 0.6667, 0.1247], ["N", 0.3333, 1.0, 0.1247], ["N", 0.1667, 0.1667, 0.1247], ["N", 0.3333, 0.5, 0.1247], ["N", 0.5, 0.8333, 0.1247], ["N", 0.5, 0.3333, 0.1247], ["N", 0.6667, 0.6667, 0.1247], ["N", 0.8333, 1.0, 0.1247], ["N", 0.6667, 0.1667, 0.1247], ["N", 0.8333, 0.5, 0.1247], ["N", 0.0, 0.8333, 0.1247], ["N", 1.0, 0.3333, 0.1247], ["Ga", 0.1667, 0.6667, 0.1665], ["Ga", 0.3333, 1.0, 0.1665], ["Ga", 0.1667, 0.1667, 0.1665], ["Ga", 0.3333, 0.5, 0.1665], ["Ga", 0.5, 0.8333, 0.1665], ["Ga", 0.5, 0.3333, 0.1665], ["Ga", 0.6667, 0.6667, 0.1665], ["Ga", 0.8333, 1.0, 0.1665], ["Ga", 0.6667, 0.1667, 0.1665], ["Ga", 0.8333, 0.5, 0.1665], ["Ga", 0.0, 0.8333, 0.1665], ["Ga", 1.0, 0.3333, 0.1665], ["N", 0.0, 0.5, 0.1801], ["N", 0.1667, 0.8333, 0.1801], ["N", 0.0, 0.0, 0.1801], ["N", 0.1667, 0.3333, 0.1801], ["N", 0.3333, 0.6667, 0.1801], ["N", 0.3333, 0.1667, 0.1801], ["N", 0.5, 0.5, 0.1801], ["N", 0.6667, 0.8333, 0.1801], ["N", 0.5, 0.0, 0.1801], ["N", 0.6667, 0.3333, 0.1801], ["N", 0.8333, 0.6667, 0.1801], ["N", 0.8333, 0.1667, 0.1801], ["Ga", 0.0, 0.5, 0.222], ["Ga", 0.1667, 0.8333, 0.222], ["Ga", 0.0, 0.0, 0.222], ["Ga", 0.1667, 0.3333, 0.222], ["Ga", 0.3333, 0.6667, 0.222], ["Ga", 0.3333, 0.1667, 0.222], ["Ga", 0.5, 0.5, 0.222], ["Ga", 0.6667, 0.8333, 0.222], ["Ga", 0.5, 0.0, 0.222], ["Ga", 0.6667, 0.3333, 0.222], ["Ga", 0.8333, 0.6667, 0.222], ["Ga", 0.8333, 0.1667, 0.222], ["N", 0.1667, 0.6667, 0.2356], ["N", 0.3333, 1.0, 0.2356], ["N", 0.1667, 0.1667, 0.2356], ["N", 0.3333, 0.5, 0.2356], ["N", 0.5, 0.8333, 0.2356], ["N", 0.5, 0.3333, 0.2356], ["N", 0.6667, 0.6667, 0.2356], ["N", 0.8333, 1.0, 0.2356], ["N", 0.6667, 0.1667, 0.2356], ["N", 0.8333, 0.5, 0.2356], ["N", 0.0, 0.8333, 0.2356], ["N", 1.0, 0.3333, 0.2356], ["H", 0.3333, 1.0, 0.2574], ["H", 0.1667, 0.1667, 0.2574], ["H", 0.3333, 0.5, 0.2574], ["H", 0.5, 0.8333, 0.2574], ["H", 0.6667, 0.6667, 0.2574], ["H", 0.6667, 0.1667, 0.2574], ["H", 0.8333, 0.5, 0.2574], ["H", 0.0, 0.8333, 0.2574], ["H", 1.0, 0.3333, 0.2574], ["O", 0.5405, 0.1821, 0.8699], ["O", 0.9105, 0.6979, 0.7645], ["Sc", 0.9241, 0.8675, 0.8818], ["Sc", 0.4622, 0.6274, 0.6704], ["O", 0.8505, 0.6679, 0.9602], ["O", 0.9931, 0.693, 0.6287], ["O", 0.2262, 0.7032, 0.8451], ["O", 0.916, 0.2289, 0.8548], ["Si", 0.5708, 0.4643, 0.8036], ["Sc", 0.1376, 0.3562, 0.8057], ["O", 0.4145, 0.5847, 0.7164], ["O", 0.4495, 0.672, 0.8538], ["O", 0.0312, 0.786, 0.8619], ["O", 0.7194, 0.4496, 0.7393], ["O", 0.7686, 0.3567, 0.8423], ["Si", 0.3595, 0.7003, 0.8308], ["O", 0.8891, 0.3583, 0.9211], ["O", 0.8171, 0.0865, 0.6352], ["Si", 0.5553, 0.6098, 0.857], ["O", 0.0814, 0.9578, 0.9137], ["Si", 0.4966, 0.9929, 0.9268], ["O", 0.2607, 0.315, 0.8296], ["Si", 0.0366, 0.4565, 0.7475], ["O", 0.4301, 0.5675, 0.928], ["O", 0.5002, 0.8625, 0.913], ["O", 0.5497, 0.0228, 0.6399], ["Si", 0.9918, 0.6137, 0.6583], ["O", 0.4699, 0.4359, 0.7771], ["O", 0.679, 0.7008, 0.8785], ["O", 0.0799, 0.0197, 0.6375], ["O", 0.7186, 0.9983, 0.832], ["O", 0.7595, 0.1287, 0.735], ["O", 0.7192, 0.4817, 0.7942], ["Si", 0.7969, 0.702, 0.6865], ["O", 0.67, 0.2827, 0.6938], ["Si", 0.5997, 0.996, 0.8122], ["O", 0.2497, 0.5219, 0.6681], ["Si", 0.2859, 0.811, 0.6629], ["Si", 0.019, 0.4996, 0.9083], ["O", 0.3809, 0.0211, 0.9097], ["Si", 0.7645, 0.2534, 0.9415], ["O", 0.2065, 0.3801, 0.9598], ["Si", 0.6068, 0.3058, 0.723], ["O", 0.8659, 0.9156, 0.7647], ["O", 0.6774, 0.3926, 0.6362], ["O", 0.5704, 0.1244, 0.8173], ["Sc", 0.8231, 0.2365, 0.6984], ["O", 0.1273, 0.3107, 0.6332], ["Sc", 0.3954, 0.4123, 0.7374], ["O", 0.6112, 0.8191, 0.6406], ["O", 0.062, 0.3394, 0.7635], ["O", 0.0798, 0.9373, 0.7349], ["Sc", 0.8955, 0.1029, 0.7617], ["O", 0.2688, 0.9502, 0.6626], ["O", 0.309, 0.657, 0.9626], ["Sc", 0.5926, 0.7541, 0.9173], ["Sc", 0.5521, 0.3889, 0.6638], ["Sc", 0.8463, 0.0059, 0.9434], ["O", 0.0012, 0.6356, 0.9164], ["Si", 0.8885, 0.0898, 0.8366], ["O", 0.4803, 0.9037, 0.7393], ["Si", 0.1033, 0.3984, 0.6573], ["O", 0.0045, 0.9955, 0.9634], ["O", 0.6612, 0.0311, 0.7797], ["O", 0.1347, 0.8004, 0.8095], ["O", 0.8612, 0.8455, 0.6689], ["O", 0.6994, 0.3252, 0.9611], ["Sc", 0.9357, 0.05, 0.6722], ["Si", 0.1313, 0.9832, 0.9458], ["Si", 0.6637, 0.9834, 0.651], ["O", 0.0204, 0.4411, 0.8203], ["O", 0.4674, 0.9849, 0.9606], ["Si", 0.2191, 0.0638, 0.657], ["O", 0.1788, 0.6107, 0.7506], ["Si", 0.2804, 0.5284, 0.9415], ["O", 0.4855, 0.3357, 0.711], ["O", 0.2828, 0.5828, 0.8056], ["O", 0.9616, 0.1541, 0.8052], ["Si", 0.3665, 0.3113, 0.8517], ["O", 0.3534, 0.1952, 0.6415], ["O", 0.4668, 0.4908, 0.6405], ["O", 0.2907, 0.7738, 0.6292], ["O", 0.597, 0.5912, 0.8243], ["O", 0.9955, 0.2709, 0.6772], ["O", 0.7288, 0.0207, 0.6828], ["O", 0.9727, 0.088, 0.7178], ["O", 0.6317, 0.5955, 0.6811], ["Si", 0.6024, 0.054, 0.7486], ["O", 0.6785, 0.8425, 0.9594], ["Si", 0.1647, 0.8162, 0.8439], ["O", 0.6519, 0.1304, 0.9214], ["Si", 0.6056, 0.2471, 0.8396], ["O", 0.8183, 0.7451, 0.7198], ["O", 0.8041, 0.9164, 0.9087], ["Si", 0.8172, 0.5301, 0.766], ["O", 0.5093, 0.3232, 0.8281], ["O", 0.1679, 0.099, 0.6872], ["O", 0.3045, 0.9595, 0.854], ["O", 0.9453, 0.0027, 0.8526], ["O", 0.8675, 0.6033, 0.678], ["Sc", 0.3506, 0.7197, 0.7239], ["Si", 0.9891, 0.6669, 0.9496], ["O", 0.3111, 0.1799, 0.8727], ["Si", 0.3762, 0.0769, 0.8783], ["O", 0.0131, 0.5531, 0.9656], ["Si", 0.9192, 0.8289, 0.7464], ["O", 0.0047, 0.4758, 0.6441], ["O", 0.273, 0.1068, 0.9595], ["O", 0.399, 0.7968, 0.6823], ["O", 0.936, 0.4849, 0.7708], ["O", 0.556, 0.1738, 0.7453], ["O", 0.1673, 0.5159, 0.9169], ["O", 0.9614, 0.4155, 0.7177], ["O", 0.8308, 0.174, 0.9615], ["O", 0.9968, 0.4831, 0.8742], ["Sc", 0.1226, 0.631, 0.7968], ["O", 0.2296, 0.224, 0.739], ["Si", 0.1207, 0.0904, 0.7214], ["Si", 0.9237, 0.3768, 0.8485], ["O", 0.4602, 0.4512, 0.8694], ["O", 0.121, 0.831, 0.9594], ["O", 0.1339, 0.6969, 0.6766], ["O", 0.4583, 0.8482, 0.8144]]}, "definitions": "The barrier for holes is the channel's valence edge less the insulator's, and that for electrons is the insulator's conduction edge less the channel's. By our own rule, the glass's valence edge passes over one filled level for every 20 anions, which in oxides usually puts it 0.2 to 0.7 eV under the highest, and with nitrogen can put it further. Its conduction edge passes over up to as many empty levels that are spread over fewer than ten atoms.", "run_times": ["r²SCAN and HSE06 on the channel's crystal (4 atoms): 11 s on 16 vCPUs (Intel Xeon).", "melt, quench and vibrations of the glass with PET-MAD, 6 runs (114 atoms): 978 to 2,525 s each on 4 vCPUs (AMD EPYC, Intel Xeon).", "r²SCAN relaxation of the glass in the DFT code, 6 runs (114 atoms): 125 to 663 s each on 16 vCPUs (AMD EPYC, Intel Xeon).", "levels of the glass in the DFT code, once with HSE06 and twice with dielectric-dependent PBE0, 6 runs (114 atoms): 268 to 544 s each on 16 vCPUs (AMD EPYC, Intel Xeon).", "melt and quench of the insulator on the channel with PET-MAD, 10 runs (291 atoms): 796 to 1,895 s each on 16 vCPUs (AMD EPYC, Intel Xeon).", "r²SCAN relaxation of the stack in the DFT code, 10 runs (381 atoms): 300 to 758 s each on 16 vCPUs (AMD EPYC)."]}